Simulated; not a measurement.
{"series": "The ions of Ni(MeCp)₂₋ₙ(allyl)ₙ, in the gas", "what_changes": "the number of MeCp ligands that allyl replaces, n", "about": "These values are gathered from the members' own records, and the series may have further members that aren't given here. A pair of members is compared in the methods that have both. The methods disagree on it if two put it in opposite orders, each by more than any stated margin, and it's otherwise too close to tell if one is within that margin. Signs are counted likewise. A percentage is null where the mean size is within the margin. Agreement between methods doesn't show that they're right.", "quantities": [{"quantity": "the vertical ionisation energy, in eV", "methods_and_checks": ["Single points in PySCF, in a triple-zeta basis with diffuse functions (quadruple zeta for CCSD(T)), on ωB97X-D3(BJ) structures, with a shared spin–orbit shift and, unless the value is vertical, zero-point energy. A member may never have been made. The check that follows covers only the members that are marked as within it. On 24 measured vertical ionisation energies of transition metals' compounds (d⁰ and d¹⁰ halides and oxides, metallocenes and two carbonyls), ωB97M-V is off by a mean of 0.22 eV (2.3%), which passes the limit of 5% that was set beforehand, as do its trends."], "members": [{"member": "Ni(MeCp)2", "note": "It's within the check. In the reference determinant of B2GP-PLYP-D3(BJ), Ni(MeCp)2⁺ at the neutral's structure is a mixture of spins (⟨S²⟩ is 1.40, against 0.75 for a pure doublet), which makes B2GP-PLYP-D3(BJ) less sure.", "ωB97M-V": 6.63, "PBE0-D3(BJ)": 6.47, "r²SCAN-D4": 6.13, "B2GP-PLYP-D3(BJ)": 6.65}, {"member": "Ni(MeCp)(allyl)", "note": "The double hybrid lies 0.90 eV outside the other functionals' range for this value. Either side may be wrong, as where one determinant describes a species badly. In the reference determinant of B2GP-PLYP-D3(BJ), Ni(MeCp)(allyl)⁺ at the neutral's structure is a mixture of spins (⟨S²⟩ is 1.12, against 0.75 for a pure doublet), which makes B2GP-PLYP-D3(BJ) less sure.", "ωB97M-V": 6.84, "PBE0-D3(BJ)": 6.7, "r²SCAN-D4": 6.69, "B2GP-PLYP-D3(BJ)": 7.74}, {"member": "Ni(allyl)2", "note": "In the reference determinant of B2GP-PLYP-D3(BJ), Ni(allyl)2⁺ at the neutral's structure is a mixture of spins (⟨S²⟩ is 0.95, against 0.75 for a pure doublet), which makes B2GP-PLYP-D3(BJ) less sure.", "ωB97M-V": 7.34, "PBE0-D3(BJ)": 7.24, "r²SCAN-D4": 7.47, "B2GP-PLYP-D3(BJ)": 8.01, "CCSD(T)": 7.68}], "agreement": {"margin": 0.05, "all methods": {"on_each_member's_sign": {"agree": 3, "disagree": 0}, "on_each_pair's_order": {"agree": 3, "disagree": 0}}, "PBE0-D3(BJ) against ωB97M-V": {"on_each_member's_sign": {"agree": 3, "disagree": 0}, "on_each_pair's_order": {"agree": 3, "disagree": 0}, "mean_difference": -0.133, "mean_absolute_difference_as_percent_of_the_mean_size": 1.9, "mean_absolute_difference_in_changes_between_members_as_percent_of_their_mean_size": 8.5}, "r²SCAN-D4 against ωB97M-V": {"on_each_member's_sign": {"agree": 3, "disagree": 0}, "on_each_pair's_order": {"agree": 3, "disagree": 0}, "mean_difference": -0.173, "mean_absolute_difference_as_percent_of_the_mean_size": 3.7, "mean_absolute_difference_in_changes_between_members_as_percent_of_their_mean_size": 88.7}, "B2GP-PLYP-D3(BJ) against ωB97M-V": {"on_each_member's_sign": {"agree": 3, "disagree": 0}, "on_each_pair's_order": {"agree": 3, "disagree": 0}, "mean_difference": 0.53, "mean_absolute_difference_as_percent_of_the_mean_size": 7.6, "mean_absolute_difference_in_changes_between_members_as_percent_of_their_mean_size": 123.9}}}, {"quantity": "the adiabatic ionisation energy, in eV", "methods_and_checks": ["Single points in PySCF, in a triple-zeta basis with diffuse functions (quadruple zeta for CCSD(T)), on ωB97X-D3(BJ) structures, with a shared spin–orbit shift and, unless the value is vertical, zero-point energy. A member may never have been made. Each ion has the lowest form that any start reached. Other isomers weren't searched for, and may lie lower. The check that follows covers only the members that are marked as within it. On 23 measured adiabatic ionisation energies of transition metals' compounds (small oxides, carbonyls, Cp compounds and three monofluorides), ωB97M-V is off by a mean of 0.22 eV (2.9%), which passes the limit of 5% that was set beforehand, as do its trends."], "members": [{"member": "Ni(MeCp)2", "note": "It's within the check. In the reference determinant of B2GP-PLYP-D3(BJ), Ni(MeCp)2⁺ is a mixture of spins (⟨S²⟩ is 1.24, against 0.75 for a pure doublet), which makes B2GP-PLYP-D3(BJ) less sure.", "ωB97M-V": 6.29, "PBE0-D3(BJ)": 6.15, "r²SCAN-D4": 5.82, "B2GP-PLYP-D3(BJ)": 6.15}, {"member": "Ni(MeCp)(allyl)", "note": "Ni(MeCp)(allyl)⁺ has 1 new C–C contact at a bonding distance (1.55 Å). So this value isn't comparable with an intact ion's. The methods disagree on the form of Ni(MeCp)(allyl)⁺: another is lower in PBE0-D3(BJ) and r²SCAN-D4, by up to 0.68 eV. In r²SCAN-D4 the adiabatic ionisation energy is above the vertical one, by up to 0.41 eV in electronic energy, which a method's own lowest structures and states couldn't give. These are single points on ωB97X-D3(BJ)'s, so at least one of the two values is poor there.", "ωB97M-V": 6.6, "PBE0-D3(BJ)": 6.62, "r²SCAN-D4": 7.17, "B2GP-PLYP-D3(BJ)": 7.08}, {"member": "Ni(allyl)2", "note": "The double hybrid lies 0.62 eV outside the other functionals' range for this value. Either side may be wrong, as where one determinant describes a species badly. In the reference determinant of B2GP-PLYP-D3(BJ), Ni(allyl)2⁺ is a mixture of spins (⟨S²⟩ is 0.93, against 0.75 for a pure doublet), which makes B2GP-PLYP-D3(BJ) less sure.", "ωB97M-V": 7.31, "PBE0-D3(BJ)": 7.25, "r²SCAN-D4": 7.29, "B2GP-PLYP-D3(BJ)": 7.93, "CCSD(T)": 7.62}], "agreement": {"margin": 0.05, "all methods": {"on_each_member's_sign": {"agree": 3, "disagree": 0}, "on_each_pair's_order": {"agree": 3, "disagree": 0}}, "PBE0-D3(BJ) against ωB97M-V": {"on_each_member's_sign": {"agree": 3, "disagree": 0}, "on_each_pair's_order": {"agree": 3, "disagree": 0}, "mean_difference": -0.06, "mean_absolute_difference_as_percent_of_the_mean_size": 1.1, "mean_absolute_difference_in_changes_between_members_as_percent_of_their_mean_size": 15.7}, "r²SCAN-D4 against ωB97M-V": {"on_each_member's_sign": {"agree": 3, "disagree": 0}, "on_each_pair's_order": {"agree": 3, "disagree": 0}, "mean_difference": 0.0267, "mean_absolute_difference_as_percent_of_the_mean_size": 5.2, "mean_absolute_difference_in_changes_between_members_as_percent_of_their_mean_size": 102.0}, "B2GP-PLYP-D3(BJ) against ωB97M-V": {"on_each_member's_sign": {"agree": 3, "disagree": 0}, "on_each_pair's_order": {"agree": 3, "disagree": 0}, "mean_difference": 0.32, "mean_absolute_difference_as_percent_of_the_mean_size": 6.1, "mean_absolute_difference_in_changes_between_members_as_percent_of_their_mean_size": 74.5}}}, {"quantity": "the adiabatic electron affinity, in eV", "methods_and_checks": ["Single points in PySCF, in a triple-zeta basis with diffuse functions (quadruple zeta for CCSD(T)), on ωB97X-D3(BJ) structures, with a shared spin–orbit shift and, unless the value is vertical, zero-point energy. A member may never have been made. Each ion has the lowest form that any start reached. Other isomers weren't searched for, and may lie lower. The check that follows covers only the members that are marked as within it. On 36 measured adiabatic electron affinities of transition metals' compounds (mostly oxides and carbonyls, with only two halides), ωB97M-V is off by a mean of 0.20 eV (9.8%), which passes the limit of 12% that was set beforehand, as do its trends."], "members": [{"member": "Ni(MeCp)2", "ωB97M-V": 0.58, "PBE0-D3(BJ)": 0.51, "r²SCAN-D4": 0.43, "B2GP-PLYP-D3(BJ)": 1.15}, {"member": "Ni(MeCp)(allyl)", "ωB97M-V": 0.44, "PBE0-D3(BJ)": 0.39, "r²SCAN-D4": 0.15, "B2GP-PLYP-D3(BJ)": 0.03}, {"member": "Ni(allyl)2", "ωB97M-V": 0.05, "PBE0-D3(BJ)": 0.01, "r²SCAN-D4": -0.06, "B2GP-PLYP-D3(BJ)": -0.43, "CCSD(T)": -0.18}], "agreement": {"margin": 0.05, "all methods": {"on_each_member's_sign": {"agree": 1, "disagree": 0, "too_close_to_tell": 2}, "on_each_pair's_order": {"agree": 3, "disagree": 0}}, "PBE0-D3(BJ) against ωB97M-V": {"on_each_member's_sign": {"agree": 2, "disagree": 0, "too_close_to_tell": 1}, "on_each_pair's_order": {"agree": 3, "disagree": 0}, "mean_difference": -0.0533, "mean_absolute_difference_as_percent_of_the_mean_size": 15.0, "mean_absolute_difference_in_changes_between_members_as_percent_of_their_mean_size": 5.7}, "r²SCAN-D4 against ωB97M-V": {"on_each_member's_sign": {"agree": 2, "disagree": 0, "too_close_to_tell": 1}, "on_each_pair's_order": {"agree": 3, "disagree": 0}, "mean_difference": -0.183, "mean_absolute_difference_as_percent_of_the_mean_size": 51.4, "mean_absolute_difference_in_changes_between_members_as_percent_of_their_mean_size": 34.0}, "B2GP-PLYP-D3(BJ) against ωB97M-V": {"on_each_member's_sign": {"agree": 1, "disagree": 0, "too_close_to_tell": 2}, "on_each_pair's_order": {"agree": 3, "disagree": 0}, "mean_difference": -0.107, "mean_absolute_difference_as_percent_of_the_mean_size": 136.4, "mean_absolute_difference_in_changes_between_members_as_percent_of_their_mean_size": 198.1}}}, {"quantity": "the peak of the total cross section for ionisation by electrons, in Å²", "methods_and_checks": ["The binary-encounter-Bethe (BEB) model, on PySCF's Hartree–Fock orbitals with its threshold moved to DFT's ionisation energy, or on G₀W₀'s levels from ωB97X-D3(BJ). Both have core potentials beyond Ne. On 1 measured peak cross section of a transition metal's compound, BEB on Hartree–Fock's levels is off by 0.30 Å² (2.0%), but that is too few to judge."], "members": [{"member": "Ni(MeCp)2", "BEB on Hartree–Fock's levels": 29.0, "BEB on G₀W₀'s levels": 33.9}, {"member": "Ni(MeCp)(allyl)", "BEB on Hartree–Fock's levels": 22.2, "BEB on G₀W₀'s levels": 27.5}, {"member": "Ni(allyl)2", "BEB on Hartree–Fock's levels": 17.5, "BEB on G₀W₀'s levels": 21.3}], "agreement": {"BEB on G₀W₀'s levels against BEB on Hartree–Fock's levels": {"on_each_member's_sign": {"agree": 3, "disagree": 0}, "on_each_pair's_order": {"agree": 3, "disagree": 0}, "mean_difference": 4.67, "mean_absolute_difference_as_percent_of_the_mean_size": 20.4, "mean_absolute_difference_in_changes_between_members_as_percent_of_their_mean_size": 13.0}}}, {"quantity": "the mean static electronic polarisability, in Å³", "methods_and_checks": ["ωB97M-V without its VV10 term, in PySCF, with all electrons in x2c-TZVPPall and diffuse functions. The polarisability is the electronic part alone, from the dipole in small static fields. The check that follows covers only the members that are marked as within it. On 16 measured polarisabilities (of hydrides, halides, three metallocenes and OsO4), ωB97M-V is off by a mean of 0.31 Å³ (3.6%), which passes the limit of 6% that was set beforehand, as do its trends."], "members": [{"member": "Ni(MeCp)2", "ωB97M-V": 22.8}, {"member": "Ni(MeCp)(allyl)", "ωB97M-V": 19.0}, {"member": "Ni(allyl)2", "ωB97M-V": 14.8}]}]}